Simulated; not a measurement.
{"what": "Modifying a surface, as before an etch: added S, on bare Pd(111)", "coverage": "6 S atoms in the cell, which is 7.6 per nm², or 1/2 for each (1×1) cell of the unreconstructed face", "series": "The coverage changes, through 1, 3, 4, 6, 9 and 12 in the cell.", "method": "Plane-wave PAW DFT in our DFT code, with a smooth cutoff centred on 570 eV, a shifted 4×4 mesh, a dipole correction, and Gaussian smearing of 0.2 eV, extrapolated to zero. Slabs and gases were relaxed in r²SCAN+rVV10. RPBE and rev-vdW-DF2 are single points on the r²SCAN+rVV10 structures and lattice, and of those only rev-vdW-DF2 has dispersion. The cell keeps the untreated lattice, so a modified layer can be strained. Energies have no zero-point, thermal or spin–orbit terms, and none is a barrier. Each slab's energy had a search for lower electronic states, spin-polarised ones included. Each gas is the lowest of a few shapes, in each functional's own lowest spin, which needn't be the measured ground state.", "starting_surface": "Pd₆₀, over 78.6 Å². The slab was cut from the bulk crystal, with 5 atomic layers. The lowest 2 are held at the bulk's places.", "search": "Basin hopping with short anneals, on the learned potentials PET-MAD-XS and PET-MAD-S (1.6), which have no spin, tried 10,429 structures, with the added atoms on the surface, in its bonds and beneath it. From the lowest, 200 more were tried on another learned potential. The lowest structures on like materials, at a lower coverage (repeated at other sites) and with other added elements were also tried here, first on a learned potential. The structure shown was missed by this coverage's own search, and made from the lowest on a material with other elements of the same groups. The surface's own atoms could move, but none was added or lost. A structure didn't count if a molecule had come off, if two like added atoms had bonded, if one lay among the held atoms, or if it stood over 6 Å above the starting top. DFT calculated 21 of them and relaxed 11, with PET-MAD-S choosing the optimiser's steps. The lowest in this cell needn't be the real surface's form, nor one that it can reach.", "known_errors": "This kind's check against measurements passed for structures, and missed for energies and levels. In r²SCAN+rVV10, 25 bond lengths of adatoms on metals, Si and Ge were off by a mean 1.3% (0.03 Å), and the commonest site was right in all 30 layers, though for I on Ni(100) the lowest structure was a rebuilt one, and not the measured overlayer. It overbound H, O, Cl and I on metals by a mean 12% of the bond to the free atom (0.41 eV in 14 cases, against a mark of 8%), and by 28% in the four with a halogen. On those 14, rev-vdW-DF2 erred by 12% and RPBE by 5%. They take the lowest calculated coverage, which can be below the measured one. In r²SCAN+rVV10, eight changes of a work function, ionisation energy or electron affinity were off by a mean 38% (0.51 eV, against a mark of 25%), and 11 of 12 measured signs were right. The largest error was 87% (2.6 eV), for O on diamond, where the search found a rebuilt layer that the real surface needn't have. Against nine measured enthalpies of reactions among main-group gases, the bare electronic energies were off by a mean 2% (0.16 eV) in r²SCAN+rVV10, 8% in RPBE, 5% in rev-vdW-DF2 and 2% in HSE06. Against four of tungsten's fluorides, which also lack spin–orbit coupling, r²SCAN+rVV10 overbound by a mean 7% (0.9 eV). Removal energies haven't been checked against measurements, and aren't etch rates. They can jump by several eV between coverages, with how well the hole heals. Of about 1,600 whose remaining atoms another calculation also reached, a fifth were over 10% lower with the rest in its lowest known form. RPBE's removal energies can be far below the others'. In one test each on Si, TiN and HfO₂, relaxing the slabs in RPBE at its own volume raised them by 1, 5 and 19% (up to 0.65 eV), which closed under a fifth of that difference. A second search, twice as hard and from another seed, ended over 0.05 eV a cell above or below the first in 3 of 78 plain overlayers, and in 33 of 76 rebuilt layers. Those 33 differed by a median 3% of the mean reaction energy (0.04 eV), and four by over 10%. On the same structures and one k-point, VASP differed from our DFT code by a mean 0.7% in both 173 reaction energies (0.01 eV) and 100 removal energies (0.03 eV). Lower structures can still have been missed. A rebuilt layer's shift of levels depends on the structure that its search ended in, which all the methods share. In 76 such layers a second search moved it by a mean 22% (0.24 eV) in r²SCAN+rVV10, and by up to 2 eV, with a change of sign. It moved 78 plain overlayers' shifts by a mean 4%, and seven of those by 0.05 to 0.5 eV.", "doubts": ["Some of these results are doubtful; see the notes after them."], "lowest_structure_in_r²SCAN+rVV10": "Back bonds broken in the cell: 14. Added atoms that lie beneath a neighbour: 1. Atoms other than H, N, O, S and halogens that lie over 1.2 Å from the starting places that they best match: 2 Pd (up to 5.0 Å; 2 lifted by over 1.5 Å, and at most 2.3). New bonds among the surface's own atoms: 4 Pd–Pd.", "reaction_energies_eV (negative is downhill)": [{"reaction": "1/2 S₂(g) → S(surface)", "mean_from_the_starting_surface": {"r²SCAN+rVV10": -2.05, "RPBE": -1.42, "rev-vdW-DF2": -1.98}, "methods_on_its_sign": "they agree", "mean_from_4_to_6_in_the_cell": {"r²SCAN+rVV10": -1.03, "RPBE": -0.56, "rev-vdW-DF2": -0.97}}, {"reaction": "S(g) → S(surface)", "mean_from_the_starting_surface": {"r²SCAN+rVV10": -4.47, "RPBE": -3.76, "rev-vdW-DF2": -4.44}, "methods_on_its_sign": "they agree"}, {"reaction": "H₂S(g) → S(surface) + H₂(g)", "mean_from_the_starting_surface": {"r²SCAN+rVV10": -1.23, "RPBE": -0.65, "rev-vdW-DF2": -1.21}, "methods_on_its_sign": "they agree"}], "taking_off_an_atom": {"about": "The energy to take one atom of the surface into the gas, alone or with ligands from within 5 Å. PET-MAD-S ranked up to 12 unlike atoms that have enough within that reach, mostly with only their own and the nearest others, and DFT relaxed what the easiest of those left behind. That had no further search, so each value is an upper bound on its reaction's energy in this cell. A lone atom was taken from a modified site. Bonds and moves are net changes, since a like atom can drop into the hole. Only these products were tried.", "from_this_surface": [{"leaves_as": "Pd(g)", "its_unpaired_electrons_in_r²SCAN+rVV10": 0, "energy_eV": {"r²SCAN+rVV10": 4.51, "RPBE": 3.09, "rev-vdW-DF2": 4.01}, "methods_on_the_sign": "they agree", "bonds_cut": {"Pd–Pd": 4, "Pd–S": 3}, "atoms_tried": 12, "largest_move_of_the_rest_Å": 0.36, "doubts": ["Some of these results are doubtful; see the notes after them."], "notes_on_the_results": {"doubts": ["It's magnetic in r²SCAN+rVV10 (14.8 μB over all atoms) but hardly or not at all in RPBE, so that may be r²SCAN's known excess of magnetism.", "In r²SCAN+rVV10 the program warned of: unconfirmed state.", "In RPBE the program warned of: unconfirmed state.", "In rev-vdW-DF2 the program warned of: unconfirmed state."]}}], "from_the_starting_surface": [{"leaves_as": "Pd(g)", "its_unpaired_electrons_in_r²SCAN+rVV10": 0, "energy_eV": {"r²SCAN+rVV10": 5.48, "RPBE": 3.9, "rev-vdW-DF2": 4.99}, "methods_on_the_sign": "they agree", "bonds_cut": {"Pd–Pd": 9}, "atoms_tried": 1, "largest_move_of_the_rest_Å": 0.06, "doubts": ["Some of these results are doubtful; see the notes after them."], "notes_on_the_results": {"doubts": ["It's magnetic in r²SCAN+rVV10 (23.8 μB over all atoms) but hardly or not at all in RPBE, so that may be r²SCAN's known excess of magnetism.", "In r²SCAN+rVV10 the program warned of: unconfirmed state.", "In RPBE the program warned of: unconfirmed state.", "In rev-vdW-DF2 the program warned of: unconfirmed state."]}}]}, "the_modified_layer": {"about": "All in r²SCAN+rVV10, as means over each group. For the surface's own atoms, two numbers are the values before and after the modification. Bonds are judged by distance. A back bond joins two of the starting surface's atoms, other than H and terminal groups, and counts as broken once it's 25% longer or another atom has gone into it. ICOHP (more negative for a stronger covalent bond, and not a bond energy) and the bond order ICOBI come from our DFT code's own, still provisional projection, and compare only between bonds of the same elements. Bader's charges are left out where their basins are in doubt. Löwdin's depend on the projection, and show only trends.", "added_atoms": [{"atoms": "3 S, bonded to 4 Pd", "height_over_those_Å": 1.04, "Bader_charge_e": -0.3, "Löwdin_charge_e": -0.23, "S–Pd": {"length_Å": 2.336, "range_Å": [2.27, 2.45], "ICOHP_eV": -2.46, "ICOBI": 0.39}}, {"atoms": "1 S, bonded to 7 Pd", "height_over_those_Å": 0.44, "Bader_charge_e": -0.31, "Löwdin_charge_e": -0.19, "S–Pd": {"length_Å": 2.53, "range_Å": [2.31, 2.75], "ICOHP_eV": -1.52, "ICOBI": 0.24}}, {"atoms": "1 S, bonded to 5 Pd", "height_over_those_Å": 0.84, "Bader_charge_e": -0.36, "Löwdin_charge_e": -0.26, "S–Pd": {"length_Å": 2.386, "range_Å": [2.33, 2.43], "ICOHP_eV": -2.13, "ICOBI": 0.33}}, {"atoms": "1 S, bonded to 5 Pd, with at least one of those over 0.6 Å above it", "height_over_those_Å": 0.4, "Bader_charge_e": -0.29, "Löwdin_charge_e": -0.17, "S–Pd": {"length_Å": 2.426, "range_Å": [2.31, 2.73], "ICOHP_eV": -1.96, "ICOBI": 0.29}}], "lowest_and_highest_added_atom_over_the_starting_top_Å": [-0.45, 2.15], "mean_distance_to_the_nearest_like_added_atom_Å": {"S": 3.61}, "the_surface's_atoms": [{"atoms": "8 Pd, bonded to 1 S of the added atoms", "rise_Å": 0.02, "Bader_charge_e": [0.0, 0.06], "change_of_Löwdin_charge_e": 0.06, "size_of_the_Hirshfeld_moment_μB": [0.41, 0.08], "back_bonds_an_atom": {"before": 10.9, "kept": 10.0, "broken": 0.9, "new": {"Pd": 0.4}}, "kept_back_bonds": {"to": "Pd", "length_Å": [2.752, 2.769], "ICOHP_eV": [-0.88, -0.8], "ICOBI": [0.152, 0.132]}}, {"atoms": "6 Pd, bonded to 2 S of the added atoms", "rise_Å": 0.11, "Bader_charge_e": [-0.04, 0.13], "change_of_Löwdin_charge_e": 0.17, "size_of_the_Hirshfeld_moment_μB": [0.35, 0.02], "back_bonds_an_atom": {"before": 9.0, "kept": 7.8, "broken": 1.2, "new": {"Pd": 0.2}}, "kept_back_bonds": {"to": "Pd", "length_Å": [2.754, 2.793], "ICOHP_eV": [-0.9, -0.73], "ICOBI": [0.17, 0.129]}}, {"atoms": "1 Pd, bonded to 3 S of the added atoms", "rise_Å": 0.42, "Bader_charge_e": [-0.04, 0.19], "change_of_Löwdin_charge_e": 0.22, "size_of_the_Hirshfeld_moment_μB": [0.35, 0.01], "back_bonds_an_atom": {"before": 9.0, "kept": 9.0}, "kept_back_bonds": {"to": "Pd", "length_Å": [2.754, 2.902], "ICOHP_eV": [-0.91, -0.55], "ICOBI": [0.171, 0.108]}}, {"atoms": "2 lifted Pd, bonded to 3 S of the added atoms", "rise_Å": 2.29, "Bader_charge_e": [-0.04, 0.27], "change_of_Löwdin_charge_e": 0.33, "size_of_the_Hirshfeld_moment_μB": [0.35, 0.01], "back_bonds_an_atom": {"before": 9.0, "kept": 2.0, "broken": 7.0, "new": {"Pd": 2.0}}, "kept_back_bonds": {"to": "Pd", "length_Å": [2.751, 2.772], "ICOHP_eV": [-0.96, -0.49], "ICOBI": [0.18, 0.143]}}], "broken_back_bonds_in_the_cell": 14, "the_cell's_net_and_summed_absolute_moments_μB": {"before": [24.22, 24.2], "after": [15.25, 15.2], "note": "9.0 of that last sum lies on the held atoms at the slab's back, and not in the modified layer."}}, "levels_eV": {"work_function_before_and_after": {"r²SCAN+rVV10": [5.26, 5.06], "RPBE": [5.03, 4.8], "rev-vdW-DF2": [5.5, 5.16]}, "its_change": {"r²SCAN+rVV10": -0.19, "RPBE": -0.22, "rev-vdW-DF2": -0.35}}, "other_structures": {"others_that_r²SCAN+rVV10_relaxed_to_within_0.01_to_0.2_eV_a_cell": 5, "some_with_other_sites_or_bonds (which needn't be the next lowest)": [{"r²SCAN+rVV10_energy_above_this_one_eV_a_cell": 0.04, "added_atoms": "3 S bonded to 4 Pd; 2 S bonded to 3 Pd; 1 S bonded to 5 Pd, with at least one of those over 0.6 Å above it. Broken bonds of the surface's own: 11."}, {"r²SCAN+rVV10_energy_above_this_one_eV_a_cell": 0.1, "added_atoms": "3 S bonded to 3 Pd; 2 S bonded to 4 Pd; 1 S bonded to 7 Pd, with at least one of those over 0.6 Å above it. Broken bonds of the surface's own: 6."}, {"r²SCAN+rVV10_energy_above_this_one_eV_a_cell": 0.11, "added_atoms": "4 S bonded to 3 Pd, in an fcc hollow; 2 S bonded to 3 Pd, in an hcp hollow. Broken bonds of the surface's own: 0."}]}, "structure": {"about": "Relaxed in r²SCAN+rVV10, in Cartesian Å, and without its 36 deepest atoms.", "cell": [[9.529, 0.0, 0.0], [-4.765, 8.253, 0.0], [0.0, 0.0, 28.0]], "added": ["S 2.41 3.21 13.13", "S 5.77 4.25 12.82", "S 4.52 0.04 12.77", "S 0.14 0.14 12.67", "S 1.89 5.97 10.66", "S -1.04 4.09 10.53"], "others": ["Pd 4.57 2.35 13.31", "Pd 2.31 0.89 13.22", "Pd 3.83 4.20 11.40", "Pd 6.36 0.04 11.18", "Pd 6.37 2.78 11.11", "Pd -0.77 1.49 11.09", "Pd 3.98 6.93 11.09", "Pd -0.77 6.76 11.09", "Pd 1.60 2.71 11.04", "Pd 6.36 5.48 11.00", "Pd -3.16 8.15 10.87", "Pd 3.98 1.33 10.85", "Pd 0.78 4.13 8.86", "Pd 3.20 5.49 8.82", "Pd 0.81 6.91 8.78", "Pd 7.96 0.02 8.77", "Pd 7.92 2.73 8.76", "Pd 5.51 4.10 8.76", "Pd 3.18 2.76 8.75", "Pd -1.61 5.53 8.75", "Pd 5.58 1.38 8.73", "Pd 0.81 1.39 8.73", "Pd 5.55 6.87 8.68", "Pd -1.59 8.25 8.68"]}, "notes_on_the_results": {"doubts": ["It's magnetic in r²SCAN+rVV10 (15.2 μB over all atoms) but hardly or not at all in RPBE, so that may be r²SCAN's known excess of magnetism.", "In r²SCAN+rVV10 the program warned of: unconfirmed state.", "In RPBE the program warned of: unconfirmed state.", "In rev-vdW-DF2 the program warned of: unconfirmed state.", "Of the starting surface: It's magnetic in r²SCAN+rVV10 (24.2 μB over all atoms) but hardly or not at all in RPBE, so that may be r²SCAN's known excess of magnetism."]}, "run_times": ["r²SCAN+rVV10 relaxation of the starting surface in our DFT code, with other functionals' single points (60 atoms): 1,795 s on 16 vCPUs (AMD EPYC).", "r²SCAN+rVV10 relaxations of a gas in our DFT code, with other functionals' single points, 5 runs (1 to 3 atoms): 29 to 671 s each on 8 vCPUs (AMD EPYC).", "relaxations with the treatment undone, on the learned potential PET-MAD-S (1.6): 21 s on 32 vCPUs (AMD EPYC 9755).", "r²SCAN+rVV10 relaxations of the surfaces that products leave behind, in our DFT code, with other functionals' single points, 2 runs (59 to 65 atoms): 1,076 to 2,044 s each on 32 vCPUs (AMD EPYC, AMD EPYC 9755).", "basin hopping on the learned potentials PET-MAD-XS and PET-MAD-S (1.6), 2 runs (66 atoms): 738 to 855 s each on 16 vCPUs (AMD EPYC, Intel Xeon).", "random changes to structures, with no calculation: 7 s on 4 vCPUs (AMD EPYC).", "relaxations with a learned potential, and not DFT, 2 runs (66 atoms): 1 to 24 s each on one shared H100.", "r²SCAN+rVV10 relaxations of a coverage's candidates in our DFT code, with other functionals' single points, 2 runs (66 atoms): 2,340 to 9,895 s each on 32 vCPUs (AMD EPYC 9755, Intel Xeon 6975P-C)."]}